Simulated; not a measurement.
{"material": "amorphous SiO₂/largely crystalline HfO₂ with an oxide layer of 50% Ga and 50% Lu", "family": "dipole layers between amorphous silica and largely crystalline hafnia", "design": {"dopant": "Ga", "codopant": "Lu", "share": 50}, "added_cations_1e14_per_cm2": {"Ga": 3.63, "Lu": 3.63}, "method": "Learned potentials made this structure. NEP89 quenched the two films, and PET-MAD relaxed them, and then, with every mass set to 25 u, melted the middle of the stack at 5000 K, held it at 3200 K for 4.5 ps, cooled it to 1400 K in 9 ps and then to 100 K, and relaxed it. r²SCAN at 500 eV (PAW, Γ point, dipole correction) then relaxed it for up to 12 steps, towards 0.12 eV/Å. Atoms tagged 0 stayed where the potentials put them, and those tagged 2 moved as one body. The undoped stacks' and crystalline oxides' values were calculated beforehand in the DFT code, with the same PAW files. A threshold shift is the vacuum step of a blank, which is the same stack with a layer of HfO₂, less this stack's.", "check_against_measurements": "This method missed its check: for six elements, differences between mean shifts were 0.32 V off, where 0.25 was allowed and predicting no change gives 0.44. That supports a large change's direction, and not its size. The other quantities are unchecked. No measured shift was compared for Ga. No measured shift was compared for Lu.", "limits": "There is no silicon channel, gate metal or fixed charge, and the layer was put at the interface by hand. The potentials have no explicit long-range electrostatics. PET-MAD's energies favour large dipoles more than r²SCAN's do, so it probably exaggerates differences between layers. The slab's free faces can set its gap. The melt's height is fixed by an assumed volume for each oxide, which the added thickness mostly repeats.", "note": "This is one small glass. Its step scatters from glass to glass by 0.6 to 1.2 V, depending on the layer, so only the mean of many is a prediction. A state's shares are as the DFT code divides it among the atoms, and another division would give other shares.", "zero_of_the_shifts": "The blank only adds HfO₂ to HfO₂, which should shift nothing, yet its vacuum step lies 0.26 ± 0.05 V from that of the stack with no layer, for an unknown cause. So the zero of these shifts is unsure by about that much, and those from the blank were mostly more negative than the measured ones.", "threshold_shift_of_all_cells_V": {"mean": 0.022, "standard_error": 0.071, "cells": 127, "mean_from_the_stack_with_no_layer": 0.288}, "r2SCAN": {"vacuum_step_hafnia_less_silica_eV": -0.344, "slab_gap_eV": 3.761, "highest_filled_state_shares": {"O": 0.94, "Si": 0.0, "Hf": 0.04, "Ga": 0.01, "Lu": 0.01}, "lowest_empty_state_shares": {"O": 0.58, "Si": 0.36, "Hf": 0.01, "Ga": 0.02, "Lu": 0.04}, "threshold_shift_V": -0.682, "largest_force_left_eV_per_angstrom": 0.28, "dopants": {"Ga": {"effective_coordination_number": 4.26, "oxygen_bond_angstrom": 1.883, "share_of_its_oxygens_on_Si": 0.53, "share_of_its_oxygens_on_Hf": 0.4}, "Lu": {"effective_coordination_number": 4.67, "oxygen_bond_angstrom": 2.179, "share_of_its_oxygens_on_Si": 0.65, "share_of_its_oxygens_on_Hf": 0.41}}, "Si_O_Si_bridges": 39, "oxygens_on_one_Si": 17, "O_O_bonds": 0}, "structure_from_the_learned_potentials": {"cell_angstrom": [10.5, 10.5, 29.0], "elements": "O Si O Si O O O O O O Si O Si O O O O Si O Si O O O Si O O Si O O O O Si Si Si O O Si O Si O O O O O O O Si Si Si O Si O Si Si O Si O O O O Si O Si Si O O O O O O Si O O Hf O O O O O O O Hf O O Hf O O Hf Hf Hf Hf O O O O O Hf O O O O O Hf O Hf Hf Hf O Hf O Hf Hf O O O Hf O Hf Hf O O O O Hf O O O O O O Hf O O Hf O O Hf O O Hf Hf O O O Ga Ga Lu O O Ga O O O O Lu O O Lu Lu O O O O Ga", "tags": "10001100010110110101101110011001111100011100111000100111100001000000010011211212221112221112221121211221212112211211211221221222211222112112221111111111111111111111", "positions_angstrom": [[1.527, 3.204, 10.389], [8.499, 0.38, 6.648], [6.005, 5.307, 8.24], [9.253, 5.872, 7.183], [7.426, 10.142, 13.87], [6.618, 3.748, 10.462], [2.183, 1.842, 8.429], [8.112, 10.235, 8.091], [0.698, 2.908, 6.508], [6.1, 8.941, 9.307], [9.8, 2.844, 7.356], [9.531, 6.113, 11.272], [1.027, 1.933, 9.524], [5.594, 0.103, 7.622], [0.846, 0.514, 10.368], [9.445, 1.478, 14.61], [1.512, 9.627, 8.097], [6.127, 8.064, 10.63], [10.091, 1.973, 8.692], [9.063, 7.134, 10.083], [4.191, 3.886, 9.867], [7.318, 10.379, 5.636], [9.08, 0.089, 11.63], [2.804, 4.239, 10.65], [6.167, 8.965, 11.971], [7.854, 5.862, 6.351], [1.434, 7.113, 6.334], [4.564, 0.515, 16.328], [2.735, 8.361, 10.08], [1.994, 0.681, 6.068], [9.397, 4.352, 7.722], [10.123, 10.037, 10.653], [3.101, 1.166, 16.042], [2.438, 5.702, 13.258], [3.062, 2.131, 14.73], [4.907, 6.998, 10.654], [5.011, 2.874, 6.433], [5.503, 6.865, 6.133], [4.252, 7.87, 6.141], [7.539, 7.305, 10.514], [2.993, 7.029, 12.442], [4.992, 3.439, 16.153], [9.069, 6.907, 8.446], [4.816, 9.271, 5.425], [10.023, 8.527, 10.201], [2.537, 5.781, 10.178], [6.53, 3.856, 12.13], [2.5, 8.381, 8.489], [2.096, 2.129, 6.824], [8.59, 2.023, 6.626], [3.296, 7.044, 10.867], [5.71, 4.23, 5.852], [5.738, 3.947, 9.116], [8.733, 5.788, 12.734], [7.166, 5.316, 12.442], [8.177, 0.47, 15.022], [8.533, 7.035, 13.74], [1.685, 7.072, 7.953], [0.053, 6.23, 6.215], [9.991, 10.393, 6.342], [1.025, 9.971, 6.567], [5.175, 3.601, 12.954], [6.66, 10.376, 8.804], [6.28, 5.552, 6.639], [3.852, 8.416, 7.608], [5.303, 1.534, 5.551], [3.381, 3.003, 6.399], [5.571, 2.79, 7.978], [1.128, 8.597, 5.739], [2.736, 4.389, 12.284], [5.718, 0.02, 5.998], [2.946, 6.941, 5.648], [4.945, 5.352, 19.878], [8.439, 9.37, 18.124], [6.657, 9.226, 21.755], [9.991, 8.104, 17.694], [1.407, 5.395, 19.858], [6.654, 3.979, 21.757], [8.418, 0.111, 19.807], [8.407, 3.653, 23.568], [8.407, 8.904, 23.568], [4.905, 5.093, 22.05], [3.188, 5.03, 17.951], [3.028, 10.002, 18.228], [10.21, 1.431, 19.479], [10.156, 9.227, 21.752], [1.413, 1.211, 23.515], [8.405, 10.342, 22.042], [1.378, 4.063, 18.134], [3.005, 1.201, 19.406], [8.443, 4.098, 18.146], [10.159, 1.252, 21.561], [4.907, 1.211, 23.514], [3.153, 3.98, 21.757], [8.63, 4.132, 16.018], [7.16, 1.753, 15.263], [4.907, 10.341, 22.043], [4.933, 0.107, 19.896], [1.404, 3.651, 23.575], [1.557, 7.831, 19.134], [1.722, 7.584, 16.057], [6.656, 6.503, 21.565], [3.155, 7.757, 23.147], [8.47, 5.374, 19.846], [3.155, 2.504, 23.142], [5.06, 4.194, 18.119], [10.156, 2.506, 23.143], [3.911, 7.56, 17.554], [1.342, 9.036, 17.414], [1.401, 8.904, 23.569], [1.406, 5.092, 22.05], [10.216, 6.799, 19.379], [10.112, 2.782, 17.907], [3.158, 1.257, 21.555], [1.322, 0.154, 20.011], [3.243, 6.652, 19.359], [4.902, 3.651, 23.571], [6.739, 6.809, 19.453], [4.972, 9.283, 18.241], [10.159, 3.976, 21.756], [8.399, 1.214, 23.512], [10.21, 5.405, 17.86], [1.412, 6.464, 23.519], [1.405, 10.343, 22.042], [6.74, 8.233, 17.906], [3.16, 6.507, 21.563], [3.154, 9.231, 21.76], [10.155, 6.503, 21.565], [8.408, 6.463, 23.52], [8.48, 9.918, 16.15], [6.663, 1.534, 19.496], [6.654, 1.254, 21.556], [4.907, 8.901, 23.568], [6.657, 7.755, 23.147], [3.415, 5.407, 14.581], [1.854, 0.106, 15.895], [10.156, 7.759, 23.144], [4.932, 7.914, 19.762], [6.576, 0.296, 17.889], [6.654, 2.506, 23.14], [8.408, 5.093, 22.048], [4.906, 6.46, 23.524], [1.485, 2.64, 19.6], [4.728, 2.55, 19.252], [5.915, 1.759, 16.558], [8.401, 3.171, 14.436], [7.123, 0.632, 11.986], [8.403, 2.647, 19.69], [6.765, 2.857, 17.859], [3.51, 7.178, 15.738], [0.978, 5.972, 13.74], [2.563, 2.051, 17.381], [6.676, 0.896, 10.006], [10.382, 0.195, 17.811], [6.684, 8.147, 13.919], [1.044, 3.912, 16.092], [7.535, 2.675, 12.712], [0.41, 1.793, 16.165], [10.371, 5.547, 15.456], [8.484, 7.902, 19.69], [9.374, 4.532, 13.561], [6.713, 5.398, 17.966], [4.958, 7.828, 14.917], [4.131, 3.636, 14.504]]}, "structure_after_r2SCAN": {"cell_angstrom": [10.5, 10.5, 29.0], "elements": "O Si O Si O O O O O O Si O Si O O O O Si O Si O O O Si O O Si O O O O Si Si Si O O Si O Si O O O O O O O Si Si Si O Si O Si Si O Si O O O O Si O Si Si O O O O O O Si O O Hf O O O O O O O Hf O O Hf O O Hf Hf Hf Hf O O O O O Hf O O O O O Hf O Hf Hf Hf O Hf O Hf Hf O O O Hf O Hf Hf O O O O Hf O O O O O O Hf O O Hf O O Hf O O Hf Hf O O O Ga Ga Lu O O Ga O O O O Lu O O Lu Lu O O O O Ga", "tags": "10001100010110110101101110011001111100011100111000100111100001000000010011211212221112221112221121211221212112211211211221221222211222112112221111111111111111111111", "positions_angstrom": [[1.576, 3.236, 10.375], [8.499, 0.38, 6.648], [6.005, 5.307, 8.24], [9.253, 5.872, 7.183], [8.295, 9.684, 13.27], [6.836, 3.793, 10.276], [2.183, 1.842, 8.429], [8.112, 10.235, 8.091], [0.698, 2.908, 6.508], [6.362, 8.819, 9.179], [9.8, 2.844, 7.356], [9.868, 5.981, 11.01], [1.034, 1.959, 9.535], [5.594, 0.103, 7.622], [0.869, 0.548, 10.386], [10.113, 1.144, 14.091], [1.512, 9.627, 8.097], [6.295, 8.031, 10.544], [10.091, 1.973, 8.692], [9.246, 7.133, 10.057], [4.274, 3.812, 9.878], [7.318, 10.379, 5.636], [8.81, 0.143, 10.925], [2.898, 4.201, 10.636], [6.189, 8.9, 11.888], [7.854, 5.862, 6.351], [1.434, 7.113, 6.334], [5.239, 0.366, 15.671], [2.872, 8.316, 10.052], [1.994, 0.681, 6.068], [9.397, 4.352, 7.722], [10.118, 10.06, 10.436], [3.769, 1.015, 15.61], [2.884, 5.656, 13.184], [3.56, 2.026, 14.348], [5.127, 6.914, 10.436], [5.011, 2.874, 6.433], [5.503, 6.865, 6.133], [4.252, 7.87, 6.141], [7.794, 7.37, 10.75], [3.429, 6.966, 12.355], [5.728, 3.212, 15.704], [9.069, 6.907, 8.446], [4.816, 9.271, 5.425], [10.216, 8.496, 10.174], [2.684, 5.747, 10.153], [6.946, 3.762, 11.913], [2.5, 8.381, 8.489], [2.096, 2.129, 6.824], [8.59, 2.023, 6.626], [3.532, 6.997, 10.763], [5.71, 4.23, 5.852], [5.738, 3.947, 9.116], [9.326, 5.461, 12.502], [7.683, 5.159, 12.338], [8.909, 0.054, 14.477], [9.27, 6.576, 13.669], [1.685, 7.072, 7.953], [0.053, 6.23, 6.215], [9.991, 10.393, 6.342], [1.025, 9.971, 6.567], [5.58, 3.482, 12.676], [6.66, 10.376, 8.804], [6.28, 5.552, 6.639], [3.852, 8.416, 7.608], [5.303, 1.534, 5.551], [3.381, 3.003, 6.399], [5.571, 2.79, 7.978], [1.128, 8.597, 5.739], [3.019, 4.304, 12.246], [5.718, 0.02, 5.998], [2.946, 6.941, 5.648], [5.746, 5.098, 19.42], [9.23, 9.102, 17.663], [7.448, 8.976, 21.297], [10.797, 7.875, 17.258], [2.172, 5.149, 19.393], [7.445, 3.73, 21.298], [9.166, -0.145, 19.337], [9.198, 3.404, 23.109], [9.198, 8.655, 23.11], [5.696, 4.844, 21.592], [3.96, 4.758, 17.521], [3.886, 9.805, 17.727], [10.981, 1.186, 19.027], [10.946, 8.978, 21.293], [2.204, 0.961, 23.056], [9.196, 10.093, 21.583], [2.141, 3.821, 17.698], [3.794, 0.982, 18.958], [9.181, 3.795, 17.763], [10.95, 1.003, 21.102], [5.698, 0.961, 23.056], [3.944, 3.731, 21.299], [9.314, 3.644, 15.56], [7.758, 1.264, 14.628], [5.698, 10.092, 21.584], [5.733, -0.141, 19.465], [2.195, 3.402, 23.116], [2.372, 7.585, 18.673], [2.673, 7.708, 15.651], [7.447, 6.254, 21.107], [3.946, 7.508, 22.688], [9.238, 5.109, 19.415], [3.946, 2.255, 22.684], [5.829, 3.934, 17.673], [10.947, 2.257, 22.684], [4.812, 7.215, 17.193], [2.1, 8.939, 17.03], [2.192, 8.655, 23.11], [2.197, 4.842, 21.591], [11.014, 6.571, 18.932], [10.891, 2.569, 17.501], [3.949, 1.008, 21.096], [2.101, -0.121, 19.493], [4.026, 6.384, 18.938], [5.692, 3.402, 23.112], [7.532, 6.533, 19.012], [5.773, 8.977, 17.866], [10.95, 3.727, 21.297], [9.19, 0.965, 23.054], [10.899, 5.169, 17.422], [2.203, 6.214, 23.06], [2.196, 10.094, 21.583], [7.532, 7.959, 17.495], [3.951, 6.258, 21.104], [3.945, 8.982, 21.302], [10.946, 6.253, 21.106], [9.199, 6.213, 23.062], [9.192, 9.575, 15.666], [7.413, 1.239, 19.029], [7.445, 1.004, 21.098], [5.698, 8.651, 23.11], [7.448, 7.505, 22.688], [3.983, 5.332, 14.39], [2.494, 0.004, 15.503], [10.947, 7.51, 22.686], [5.732, 7.669, 19.398], [7.263, 0.028, 17.387], [7.445, 2.256, 22.682], [9.199, 4.843, 21.589], [5.697, 6.211, 23.066], [2.255, 2.394, 19.178], [5.516, 2.304, 18.825], [6.649, 1.476, 16.063], [9.017, 2.786, 13.935], [7.048, 0.497, 11.995], [9.141, 2.387, 19.256], [7.523, 2.55, 17.367], [4.344, 7.045, 15.395], [1.434, 5.979, 13.638], [3.354, 1.889, 16.989], [6.412, 0.816, 10.05], [11.042, 0.002, 17.334], [7.42, 7.713, 13.415], [1.728, 3.749, 15.66], [7.947, 2.54, 12.351], [1.064, 1.67, 15.642], [10.766, 5.268, 15.165], [9.281, 7.644, 19.242], [10.038, 4.126, 13.062], [7.505, 5.11, 17.515], [5.86, 7.536, 14.605], [4.619, 3.529, 14.248]]}, "run_times": ["melt and quench of 2 cells with the learned potential PET-MAD, 64 runs (164 atoms): 2,019 to 6,539 s each on 4 vCPUs (AMD EPYC, Intel Xeon).", "r²SCAN relaxation, 128 runs (164 atoms): 152 to 1,283 s each on 16 vCPUs (AMD EPYC, Intel Xeon).", "HSE06 single point, 3 runs (164 atoms): 629 to 732 s each on 16 vCPUs (AMD EPYC)."]}